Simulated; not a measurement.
{"property": "XPS core-level shifts at a defect", "host": "zircon, ZrSiO₄", "formula": "ZrSiO4", "space_group": "I4_1/amd", "defect": "F on a site of O next to Y on a site of Zr", "symbol": "F_O–Y_Zr(0)", "charge": 0, "series": ["Core-level shifts of F in zircon, ZrSiO₄", "Core-level shifts of Y in zircon, ZrSiO₄", "Core-level shifts of the host's atoms around a guest on a site of O next to Y on a site of Zr in zircon, ZrSiO₄"], "method": "Every value is calculated by DFT, and not measured, in the plane-wave PAW program VASP 6.6.1. The cell has 180 sites, on a lattice from r²SCAN in our DFT code, with one mean-value k-point, a cutoff of 410 eV and the PAW files F, O, Si_GW, Y_sv and Zr_sv. The start is the lowest state of this charge in an earlier search of many sites, shapes and spins, in r²SCAN and HSE06. Its relaxation is in the meta-GGA r²SCAN, as a closed shell. That state's bonds, charges and core levels are used to choose at most three atoms, within 5.5 Å of the defect. On that structure, r²SCAN, the screened hybrid HSE06 and the GGA PBEsol give each one's binding energy as the difference of two total energies (ΔSCF), without and with a whole core hole. Its electron leaves the cell, the valence electrons relax, and the atoms and the other core electrons are held. The hole has no spin, and there is no spin–orbit coupling. Such an energy holds a constant of the PAW file, so only its shift is given, from a reference in the same supercell. Our own code aligns each cell with the perfect one by its far atoms' core levels, and takes out the potential of a charged defect's images, as Kumagai and Oba's point charges (Phys. Rev. B 89, 195205) in the crystal's calculated static permittivity. Bader charges are from critic2, with the smooth valence density summed in the whole density's basins, so they can differ from all-electron ones. The warm-ups start from neutral atoms' density, which in a charged cell draws a harmless warning from VASP's mixer (BRMIX).", "definitions": "A positive shift is to a higher binding energy. It's that between two peaks of one sample, with one Fermi level, in the limit of few defects. A defect that moves the Fermi level also moves all the peaks together, which isn't counted. A charged defect's own potential is counted, with no screening by free carriers or by a nearby defect of the other sign. The initial-state part is from the Kohn–Sham core level in the ground state, and the screening part is the rest, which is negative where the electrons screen the hole better than at the reference. The final state is the one that an SCF with a closed shell reached, and there are no satellites, widths or intensities. Few atoms lie beside a dilute defect, so a shift doesn't show that its peak could be seen. A small v is a vacancy.", "lab_check": "This method missed its lab check, whose mark was a mean miss of 25%. On 36 shifts of a host's atom with one or two known bonds changed, r²SCAN's mean miss was 0.63 eV, or 56% of the measured shifts' mean size (59% in HSE06 and 52% in PBEsol). Of the 34 that were measured at 0.3 eV or more, it gave 33 the right sign and 1 almost no shift, but it gave the smaller shift of Si–H in silicon the wrong sign. All are lines of O, C, Si, Ge or As, so no metal's line was checked, and none was measured at a lone defect in a bulk crystal. They are of the same bond at a surface, at an interface or in a film, where its strain, screening and charge differ. Our shift was too large in 13 of the 14 where our defect was charged (mostly O–H), and too small in 15 of the 22 where it was neutral. On 6 shifts between two forms of a guest, mostly in heavily doped or implanted samples, r²SCAN's mean miss was 2.55 eV (89%), with every sign right. Most of that miss is from two shifts in SiO₂ between forms of opposite charge, which it made about 2.5 times too large.", "known_error": "In our tests in r²SCAN, a cell about twice as large moved 35 shifts at 16 charged defects by a mean 0.02 eV (1.5% of their mean size) and at most 0.08, and 12 shifts at 6 neutral ones by a mean 0.04 eV (6%) and at most 0.15, at a deep defect in silicon. A cutoff of 600 eV with harder PAW files for the light elements moved 20 shifts by a mean 0.01 eV (0.7%). Like atoms' core levels in the perfect cells differ by up to 0.04 eV, and mostly by under 0.01, so a shift of under 0.1 eV means little. Searching 61 defects again, with three times the random moves, found a lower state at 7 of their 183 stable charges (4%).", "lines": [{"line": "F 1s", "atom": "F1", "which": "the defect's own F", "neighbours_in_r²SCAN": "1 Si at 1.66 Å, 1 Y at 2.33 Å and 1 Zr at 2.49 Å", "Bader_charge_in_r²SCAN_e": -0.87, "against": "the line of F_O(+1) in the same crystal", "shift_eV": {"r²SCAN": -0.3, "HSE06": -0.32, "PBEsol": -0.29}, "agreement_between_methods": "The three methods agree on the sign. They span 0.03 eV, or 10% of their mean size.", "parts_in_r²SCAN_eV": {"initial_state": -0.4, "screening": 0.1}, "alignment_and_images_included_in_r²SCAN_eV": -0.31, "reference_sites_in_r²SCAN": [{"neighbours": "1 Si at 1.68 Å and 2 Zr at 2.31 to 2.53 Å", "Bader_charge_e": -0.87}]}, {"line": "Y 3d", "atom": "Y2", "which": "the defect's own Y", "neighbours_in_r²SCAN": "7 O at 2.16 to 2.40 Å and 1 F at 2.33 Å", "Bader_charge_in_r²SCAN_e": 2.3, "against": "the line of Y_Zr(-1) in the same crystal", "shift_eV": {"r²SCAN": 0.58, "HSE06": 0.6, "PBEsol": 0.56}, "agreement_between_methods": "The three methods agree on the sign. They span 0.04 eV, or 7% of their mean size.", "parts_in_r²SCAN_eV": {"initial_state": 0.58, "screening": 0.0}, "alignment_and_images_included_in_r²SCAN_eV": 0.25, "reference_sites_in_r²SCAN": [{"neighbours": "8 O at 2.23 to 2.38 Å", "Bader_charge_e": 2.3}]}, {"line": "O 1s", "atom": "O5", "which": "the O whose bonds the defect changes most, or one of several such, which is on or near a site of its own, 2.2 Å from the nearest part of the defect", "neighbours_in_r²SCAN": "1 Si at 1.61 Å, 1 Zr at 2.20 Å and 1 Y at 2.22 Å", "Bader_charge_in_r²SCAN_e": -1.5, "against": "the line of O in the perfect crystal", "shift_eV": {"r²SCAN": -0.33, "HSE06": -0.35, "PBEsol": -0.31}, "agreement_between_methods": "The three methods agree on the sign. They span 0.04 eV, or 12% of their mean size.", "parts_in_r²SCAN_eV": {"initial_state": -0.45, "screening": 0.12}, "alignment_and_images_included_in_r²SCAN_eV": -0.05, "reference_sites_in_r²SCAN": [{"neighbours": "1 Si at 1.62 Å and 2 Zr at 2.13 to 2.28 Å", "Bader_charge_e": -1.48}]}], "structure_in_r²SCAN": {"shape": "One F lies on a 3-fold site of O, with 1 Si at 1.66 Å, 1 Y at 2.33 Å and 1 Zr at 2.49 Å. One Y lies on an 8-fold site of Zr, with 7 O at 2.16 to 2.40 Å and 1 F at 2.33 Å. Those two atoms are 2.33 Å apart.", "largest_force_eV_per_Å": 0.03, "triplet_above_the_closed_shell_at_this_structure_and_k_point_eV": 5.35, "nearest_and_most_shifted_atoms": {"columns": "atom, x, y and z (Å from the defect's middle), Bader charge (e), and initial-state shift (eV; F 1s, O 1s, Si 2p, Y 3d and Zr 3d) from its own site in the perfect crystal, or for one of the defect's own atoms from its reference", "rows": ["F1 0.002 1.129 0.283 -0.87 -0.40", "Y2 -0.002 -1.129 -0.283 +2.30 +0.58", "Si3 0.001 2.453 1.287 +3.19 +0.84", "O4 0.002 -3.252 0.105 -1.50 -0.36", "O5 2.180 -1.013 -0.689 -1.50 -0.45", "O6 -2.182 -1.005 -0.692 -1.51 -0.44", "O7 -0.002 -2.284 -2.303 -1.51 -0.33", "O8 -1.256 -1.014 1.715 -1.51 -0.33", "O9 1.255 -1.014 1.716 -1.51 -0.33", "O10 0.000 3.508 0.094 -1.50 +0.40", "O11 -0.001 0.254 -2.243 -1.50 -0.16", "Zr12 0.001 2.337 -1.897 +2.75 +0.22", "O13 -1.230 2.329 2.289 -1.49 +0.29", "O14 1.232 2.331 2.290 -1.49 +0.30", "O15 2.051 2.255 -1.348 -1.49 +0.15", "O16 -2.051 2.257 -1.348 -1.49 +0.15"]}, "references": {"F_O(+1)": "One F lies on a 3-fold site of O, with 1 Si at 1.68 Å and 2 Zr at 2.31 to 2.53 Å.", "Y_Zr(-1)": "One Y lies on an 8-fold site of Zr, with 8 O at 2.23 to 2.38 Å."}, "primitive_cell_Å": ["3.3114 3.3114 2.9940", "-3.3114 -3.3114 2.9940", "3.3114 -3.3114 -2.9940"], "supercell_matrix": [[-3, -2, -2], [2, 0, -1], [0, -1, 2]], "nearest_image_Å": 13.8}, "run_times": ["r²SCAN relaxation in VASP, with core levels and a triplet's single point, 3 runs (180 atoms): 1,241 to 1,967 s each on 16 vCPUs (Intel Xeon).", "r²SCAN relaxation of the perfect cell in VASP, with core levels (180 atoms): 726 s on 16 vCPUs (AMD EPYC).", "r²SCAN single point in VASP, and its Bader charges in critic2, 4 runs (180 atoms): 317 to 495 s each on 16 vCPUs (AMD EPYC, Intel Xeon).", "r²SCAN single points without a core hole and with each, in VASP, from a semilocal warm-up, 4 runs (180 atoms): 813 to 1,475 s each on 16 vCPUs (AMD EPYC, Intel Xeon).", "HSE06 single point without a core hole, in VASP, from a semilocal warm-up, 4 runs (180 atoms): 1,585 to 2,620 s each on 16 vCPUs (AMD EPYC, Intel Xeon).", "HSE06 single point with a core hole, in VASP, from a semilocal warm-up, 6 runs (180 atoms): 1,510 to 2,508 s each on 16 vCPUs (AMD EPYC).", "PBEsol single points without a core hole and with each, in VASP, from a semilocal warm-up, 4 runs (180 atoms): 422 to 1,078 s each on 16 vCPUs (AMD EPYC).", "PBEsol single point without a core hole, in VASP, from a semilocal warm-up (180 atoms): 254 s on 16 vCPUs (AMD EPYC)."]}